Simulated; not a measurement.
{"formula": "Sr4Nb2O9", "space_group": "P6_3/m", "property": "spin–orbit splittings at the band edges", "method": {"name": "r²SCAN with spin–orbit coupling", "program": "dft", "known_error": "In our tests on 11 semiconductors with no atom heavier than tellurium, r²SCAN's split-off energies were typically 5% under the measured ones (in Carrier and Wei, arXiv:cond-mat/0403409), while its gaps are usually too narrow, and its spin splittings have had only one test against measurement (Sakano et al., arXiv:1205.3005)."}, "notes": ["The bands, and so the gap, were made self-consistent with spin–orbit coupling, with no atom moved.", "The crystal has an inversion, which with time reversal keeps every level twofold, so no band's spins are split.", "The remaining notes are on the crystal's structure and ground state.", "In a wide-gap oxide of Ti, V, Nb, Ta, Mo or W, the gap in r²SCAN is typically 0 to 15% below the measured edge of absorption, by our tests."], "values": {"r²SCAN_gap_without_the_coupling_eV": 4.34, "r²SCAN_gap_with_the_coupling_eV": 4.33, "valence_top_at": "M", "conduction_bottom_at": "Γ", "valence_spin_splitting_meV": 0, "valence_spin_splitting_coefficient_α_eV_Å": 0, "conduction_spin_splitting_meV": 0, "conduction_spin_splitting_coefficient_α_eV_Å": 0}, "structure": {"cell": {"a": 5.883, "c": 15.692}, "sites": [["Sr", "2a", 0, 0, 0.25], ["Sr", "2b", 0, 0, 0], ["Sr", "4f", "1/3", "2/3", 0.1389], ["Nb", "4f", "1/3", "2/3", 0.6542], ["O", "6h", 0.448, 0.0374, 0.25], ["O", "12i", 0.0826, 0.3501, 0.6032]], "relaxed_in": "r²SCAN", "starting_structure": "a calculated one from the Materials Project"}, "ground_state": {"method": "r²SCAN", "program": "dft", "energy_above_hull_meV_per_atom": 0, "magnetic_order": "none"}, "notes_on_the_results": {"notes": ["Without the coupling, neither edge is a threefold level that lies clear of the other bands, so no split-off energy is given.", "The remaining notes are on the crystal's structure and ground state.", "The crystal's relaxation began in space group P-1 with 30 atoms in the primitive cell, and ended within 0.03 Å of the higher symmetry of space group P6_3/m."]}, "run_times": {"this_property": ["r²SCAN+SOC single point with band energies (30 atoms, 24 k-points, with a search for the band edges): 33 min on 16 vCPUs (AMD EPYC)."]}}